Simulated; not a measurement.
{"step": "cyclo[C(CHCH3)CHCHCHCH]* → cyclo[C(CCH3)CHCHCHCH]* + H*", "face": "CoSi₂(111)", "about": "Part of a network of reactions for the thermal atomic layer deposition of CoSi2 on itself. The slab was cut from the crystal at rev-vdW-DF2's lattice (a = 5.349 Å), and is 10.7 Å thick, with its lowest 50% of atoms held and Si outermost. In rev-vdW-DF2 it had the lowest surface energy of 18 endings of 9 low-index faces that aren't polar, each in its smallest cell, at chemical potentials midway between those of the film's equilibria with its two neighbouring solids. In rev-vdW-DF2's tests of this slab with Cl, CO and an adatom, a finer k-mesh than the energies' moved an energy of adsorption by up to 0.02 eV (1.6%), a wider cell (where the site was the same) by 0.01 eV (1.2%), and more held layers by 0.09 eV (7.5%), where the percentages are of those energies' mean size.", "method": "Plane-wave PAW DFT in our DFT code. rev-vdW-DF2 made the structures and vibrations, from starts that learned potentials proposed, and r²SCAN+rVV10, optB88-vdW and RPBE are single points on those structures. optB88-vdW is close kin to rev-vdW-DF2, so their agreement shows little, and RPBE has no dispersion, so it binds large fragments too weakly. A star marks what is adsorbed. Each fragment is alone in its cell on a clean face, where a film that grows is crowded and rough. Energies are electronic, with no zero-point energy unless they say so. The slab is Co36Si72, with its lowest 54 atoms held, in a cell of 1.12 nm² by 27.5 Å, with a dipole correction. Its k-mesh is 2×2 shifted for structures and 3×3 shifted for energies, which are extrapolated from a Gaussian smearing of 0.2 eV. Each energy had a search for lower electronic states. rev-vdW-DF2's also tested for a magnet, and the other methods have spin only where it found one. Wavenumbers are with the slab held still, so by the reduced mass the stretch of a bond to one of its atoms is too low, by up to about half where that atom is much the lighter. Reactants and products are each at their lowest found, and apart, from runs that aren't among those timed here. Free molecules and solids were relaxed in rev-vdW-DF2 too, in cells and meshes of their own, and each method has one cutoff for them and the slab. Atoms count as bonded within 1.22 times the sum of their covalent radii plus 0.1 Å, and hollows of different stacking aren't told apart.", "search": "The learned potential PET-MAD began 18 scans and 40 guesses with the bonds half made, and refined the lowest, which it also tried at 24 other places. Another learned potential climbed from 32 copies of the lowest tops. DFT tried 3 of the lowest paths, and a lower one may exist. Moves between sites and conformers are taken to be faster than the step. One calculator jumped between all these structures, which is the likely cause of any warning on its trajectory's energy.", "known_errors": ["Against 15 barriers of small molecules on Ru, Rh, Ir and NiAl, derived from measurements (three are those of functionals that match molecular beams, one of them RPBE), the mean absolute error was 0.41 eV (46% of the mean size) in rev-vdW-DF2, 0.50 (55%) in r²SCAN+rVV10, 0.35 (39%) in optB88-vdW and 0.16 (18%) in RPBE. On average rev-vdW-DF2 put the 7 from the gas 0.56 eV (77%) too low, the 5 splittings on the surface 0.29 eV (31%) too low and the 3 recombinations 0.28 eV (22%) too high. In rev-vdW-DF2, 29 differences between them of over 0.2 eV (0.87 on average) were 58% off, and 86% had the right sign. So rev-vdW-DF2 missed our pass mark (0.2 eV and 25%, with differences under 50% off and 85% right in sign). RPBE met it. Trends between faces are barely tested. No measured case had a halogen, a precursor or a large ligand, or was on Mo or a silicide.", "A random 162 steps were searched again on PET-MAD alone, about three times as hard and from another seed. In rev-vdW-DF2 its top was over 0.1 eV lower (about 14% of a typical barrier) in 24, and that much higher in 11. Only 10 of the lower ones were converged saddles that lead to the products, and those were at most 0.5 eV lower.", "As a test of the program alone, VASP made r²SCAN+rVV10 single points on the same structures for 1099 steps of smaller fragments without spin. Its barriers differed from our DFT code's by a mean 0.004 eV (0.6% of their mean size), and by at most 0.03."], "outcome": "The top is a saddle that was converged on DFT's forces, with a negative curvature along its mode. DFT relaxations from its two sides gave the structures before and after it. Those could stop at 0.05 eV/Å, so either may be a shelf and no true minimum.", "top_above_the_reactants_eV": {"rev-vdW-DF2": 0.79, "r²SCAN+rVV10": 0.88, "optB88-vdW": 0.81, "RPBE": 0.82, "range": "0.09 eV, 11% of their mean size (0.09 eV without RPBE)"}, "top_above_the_free_molecule_eV": {"rev-vdW-DF2": -0.88, "r²SCAN+rVV10": -1.18, "optB88-vdW": -0.8, "RPBE": 0.59, "range": "1.77 eV, 205% of their mean size (0.38 eV without RPBE)", "signs": "differ, but only by RPBE's"}, "reaction_energy_eV": {"rev-vdW-DF2": 0.42, "r²SCAN+rVV10": 0.33, "optB88-vdW": 0.5, "RPBE": 0.46, "range": "0.17 eV, 40% of their mean size (0.17 eV without RPBE)", "signs": "agree"}, "rates": {"about": "By transition-state theory, at kT/h over the highest in free energy of the top and the two sides, with no tunnelling, diffusion or count of equivalent paths. Where two fragments meet, a constant is per site, and is to be multiplied by both coverages. The adsorbate's atoms vibrate harmonically on a rigid slab, with imaginary modes and those under 50 cm⁻¹ raised to that, which understates the entropy of what is loosely bound.", "°C": [200, 300, 400], "forward": {"rev-vdW-DF2_zero_point_change_to_the_top_eV": -0.16, "rev-vdW-DF2_prefactor_over_the_top_at_300_°C_per_s": "5.9e+12", "log10_rate_constant_per_s": {"rev-vdW-DF2": [5.9, 7.2, 8.1], "r²SCAN+rVV10": [5.0, 6.4, 7.4], "optB88-vdW": [5.8, 7.0, 8.0], "RPBE": [5.7, 7.0, 7.9], "range": [0.9, 0.8, 0.7], "range_without_RPBE": [0.9, 0.8, 0.7]}}, "backward": {"rev-vdW-DF2_zero_point_change_to_the_top_eV": 0.01, "rev-vdW-DF2_prefactor_over_the_top_at_300_°C_per_s": "8.5e+12", "log10_rate_constant_per_s": {"rev-vdW-DF2": [8.8, 9.6, 10.1], "r²SCAN+rVV10": [7.0, 8.0, 8.8], "optB88-vdW": [9.6, 10.2, 10.6], "RPBE": [9.0, 9.7, 10.2], "range": [2.6, 2.2, 1.8], "range_without_RPBE": [2.6, 2.2, 1.8]}}, "from_the_gas": {"about": "Of an ideal gas that is trapped at every collision, and then either leaves or takes this step, on 15 sites a nm².", "collisions_per_site_and_s_at_10_Pa": [8400.0, 7600.0, 7100.0], "log10_chance_per_collision": {"rev-vdW-DF2": [0.0, 0.0, 0.0], "r²SCAN+rVV10": [0.0, 0.0, 0.0], "optB88-vdW": [0.0, 0.0, -0.1], "RPBE": [-11.3, -10.3, -9.6], "range": [11.3, 10.3, 9.6], "range_without_RPBE": [0.0, 0.0, 0.1]}}}, "in_rev-vdW-DF2": {"apart": {"cyclo[C(CHCH3)CHCHCHCH]*": "C to 1 Si (×2); C to 1 Co", "cyclo[C(CCH3)CHCHCHCH]*": "C to 1 Co and 1 Si (×2); C to 1 Si", "H*": "H to 1 Co and 1 Si"}, "along_the_path": {"before": {"eV_against_the_top_on_the_structures_mesh": -0.33, "parting_C5–H6_Å": 1.16, "bonded": "C to 1 Si (×2); H to 1 Co"}, "top": {"eV_against_the_top_on_the_structures_mesh": 0.0, "parting_C5–H6_Å": 1.73, "bonded": "C to 1 Co and 1 Si; H to 1 Co; C to 1 Si"}, "after": {"eV_against_the_top_on_the_structures_mesh": -0.04, "parting_C5–H6_Å": 2.11, "bonded": "C to 1 Co and 1 Si; H to 1 Co and 1 Si; C to 1 Si"}}, "at_the_top": {"bonds_to_the_slab_Å": {"C5–Si(s)": [1.88], "C5–Co(s)": [2.22], "H6–Co(s)": [1.53], "C8–Si(s)": [1.98]}, "own_bonds_Å": {"C1–C5": 1.52, "C5–C7": 1.48, "C7–C8": 1.49, "C8–C10": 1.48, "C10–C12": 1.36, "C7–C14": 1.38, "C12–C14": 1.45}, "bader_charge_e": -1.39, "bader_charges_e": {"C1": 0.03, "C5": -0.73, "C7": -0.04, "C8": -0.54, "C10": -0.05, "C12": -0.03, "C14": -0.06}, "work_function_eV": {"clean": 5.15, "with_it": 4.62}, "d_band_centre_of_the_bonded_atoms_when_clean_eV": -1.26, "largest_move_of_a_slab_atom_Å": 0.2, "wavenumbers_cm-1": "576i 72 101 140 164 196 227 244 268 321 433 547 575 583 657 700 729 810 827 866 889 897 976 985 1003 1019 1053 1087 1159 1218 1242 1340 1350 1412 1425 1445 1521 1816 2916 2964 2975 2993 3102 3113 3130", "structure_Å": "C1 0.00 0.00 2.50; H2 -0.18 0.81 3.23; H3 0.05 -0.95 3.05; H4 0.98 0.18 2.03; C5 -1.14 0.00 1.48; H6 -0.57 -1.54 0.92; C7 -2.45 -0.40 2.04; C8 -2.94 -1.80 2.02; H9 -2.23 -2.58 2.36; C10 -4.26 -1.76 2.69; H11 -4.89 -2.64 2.86; C12 -4.54 -0.47 3.01; H13 -5.46 -0.11 3.47; C14 -3.44 0.38 2.59; H15 -3.39 1.46 2.72; Co(s) -0.97 -1.04 -0.48; Si(s) -1.04 1.27 0.09; Si(s) -3.00 -2.13 0.07"}}, "notes": ["No barrier was sought between the gas and its adsorbed state."], "run_times": ["a search for a fragment's poses with the learned potential PET-MAD (123 atoms): 1,168 s on 16 vCPUs (AMD EPYC).", "a search for a step's saddles with the learned potential PET-MAD (123 atoms): 2,376 s on 16 vCPUs (Intel Xeon).", "rev-vdW-DF2 search for a saddle and its ends in our DFT code, with the learned potential PET-MAD choosing the steps (123 atoms): 800 s on 16 vCPUs (AMD EPYC).", "rev-vdW-DF2 relaxation of a slab in our DFT code (108 atoms): 32 s on 16 vCPUs (AMD EPYC).", "rev-vdW-DF2 single point on a slab in our DFT code, with a search for lower electronic states, 3 runs (108 to 123 atoms): 19 to 429 s each on 16 vCPUs (AMD EPYC).", "r²SCAN+rVV10 single point on a slab in our DFT code, with a search for lower electronic states, 2 runs (108 to 123 atoms): 115 to 260 s each on 16 vCPUs (AMD EPYC, Intel Xeon).", "optB88-vdW single point on a slab in our DFT code, with a search for lower electronic states, 2 runs (108 to 123 atoms): 45 to 122 s each on 16 vCPUs (AMD EPYC, Intel Xeon).", "RPBE single point on a slab in our DFT code, with a search for lower electronic states, 2 runs (108 to 123 atoms): 34 to 109 s each on 16 vCPUs (AMD EPYC, Intel Xeon).", "searches for saddles and their ends with a learned potential, and not DFT (123 atoms): 24 s on one shared H100.", "rev-vdW-DF2 force constants of an adsorbate by finite differences in our DFT code, 3 runs (123 atoms): 560 to 1,050 s each on 16 vCPUs (AMD EPYC, Intel Xeon)."]}